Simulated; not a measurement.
{"what": "The least recoil energy that knocks SiH off a surface, as in sputtering and in the ion step of plasma atomic layer etching", "surface": "Si(100)-(2×1), with one OH and one H on each dimer, and every OH on the same side of the row", "kick": "It's given to the group SiH, led by its Si, along the outward normal.", "series": "Other records change the material, its ending, the modifier, its coverage, the kicked atoms or the angle.", "method": "Born–Oppenheimer molecular dynamics in plane-wave PAW DFT, with r²SCAN in VASP, a cutoff of 400 eV and no dipole correction. It has a shifted 2×2 mesh, Gaussian smearing of 0.08 eV, whose free energy it follows, and the PAW files H, O and Si.", "search": "The kicked atoms are given one common velocity, and the rest start still, at 0 K. Velocity Verlet moves them on VASP's forces, with no thermostat and a time step that keeps each move under about 0.1 Å. As bonds stretch, the electrons are solved again from spin-polarised starts, and a lower state is taken. A trial near the threshold then goes back to about where that state became the lower. The energy that it still gains is added to the outward motion of the kicked atoms and their ligands. A trial ends once the leading atom has turned back, or has come clear, with whatever it carries, by 2.5 Å more than the covalent radii's sum and at least 4 Å, or by 0.8 Å less once it's over the whole slab and pulled by under 0.2 eV/Å. One that does neither in 1.6 ps or 700 steps, or that nears the slab's next image, counts as not leaving. One that is clear counts as leaving if it has energy to spare. That is its kinetic energy along the normal, less the binding that remains and the numerical drift of the total energy, of which a hot molecule, or one with atoms that weren't kicked, is charged only its rise's share. The binding comes from the slab and the fragment calculated apart, each neutral and as it stands. Kicks are tried until one that takes it off and one that doesn't lie within 6%. That assumes that a stronger kick never does less, which can fail where the atom runs into others or can take them with it. Where that seemed likely, a weaker kick was tried too.", "limits": "This is one site and one direction, and counts only the first flight. What leaves is taken to be neutral, and the electrons stay in their lowest state that was found. Their total spin is free to change, which a real flight may be too quick for, and would then cost more. There are no vibrations, which would spread the threshold, and no spin–orbit coupling, which would lower it for a heavy open-shell atom. It isn't the ion energy at which sputtering begins, since an ion passes on only part of its energy, and that has to be turned outwards.", "check_against_measurements": "Three thresholds in r²SCAN were checked against electron-beam damage. A threshold's largest part is the energy to free an atom, which was checked by 24 elements' cohesive energies, without zero-point or spin–orbit terms. In r²SCAN those are a mean of 0.36 eV (6%) off, and the differences between elements 0.51 eV (25%), of which 94% have the right sign. The three thresholds meet the marks that were set beforehand, but those differences miss theirs, of 20%, so a comparison between elemental solids is rough. Si's own cohesive energy is 4.67 eV, 0.2% over its sublimation enthalpy at 298 K (CODATA, 1989). Its bonds to other elements weren't checked.", "slab": "H₂₄O₄Si₅₆, over 118 Å². The slab was cut from the bulk crystal, with 7 atomic layers and an H-capped back. The lowest 2 layers and their H are held. The best arrangements from annealing with the learned potential PET-MAD-S were at most 0.01 eV lower in DFT. Its lattice is r²SCAN+rVV10's, from our DFT code. Its free atoms were relaxed in r²SCAN in VASP, to a largest force of 0.03 eV/Å.", "threshold_in_r²SCAN": {"eV": 9.38, "between_eV": [9.158, 9.598], "found": "as the middle of those two kicks, to within 2.3%", "the_Si_leaves_just_above_it_as": "SiH", "ratio_to_the_frozen_removal_energy": 1.34, "note": "After a kick of 9.158 eV, SiH turns back, with any bonds to the slab stretched far or broken. It then still has 0.8 eV of sideways motion, and wasn't followed further, so it might bounce off, and a kick under this threshold remove it in the end."}, "the_kicked_atoms": {"about": "In r²SCAN, before the kick. Bonds are judged by distance, up to 1.25 times the covalent radii's sum, but none is counted between a compound's cations, and only one for an H on a non-metal. Bader's charges scatter by about 0.1 e between like atoms, and divide a bond between the host's own atoms unreliably.", "kicked_mass_Da": 29.1, "depth_of_the_Si_under_the_highest_atom_Å": 2.04, "bonds_to_the_rest_Å": {"Si–Si": [2.35, 2.35, 2.42]}, "bonds_within_the_group_Å": {"Si–H": [1.49]}, "Bader_charges_e": {"the_kicked_Si": 0.57, "the_whole_group": -0.04, "mean_of_the_atoms_that_hold_it": {"Si": 0.28}}, "the_slab's_gap_on_these_k_points_eV": 1.58}, "frozen_removal_energy": {"about": "The energy to take the kicked atoms far away with every atom frozen, theirs and the slab's, as single points on the r²SCAN structure. The slab and the free atoms are each neutral, and each the lowest that a few starting spins led to. The other methods start from r²SCAN's electronic states, and only rVV10 has long-range dispersion. Nothing relaxes, so it's more than a desorption energy.", "eV": {"r²SCAN": 6.97, "r²SCAN+rVV10": 7.14, "PBEsol": 6.95, "RPBE": 6.24, "HSE06": 7.05}, "the_methods": "agree that it costs energy", "spread_eV": 0.9, "spread_%_of_r²SCAN's": 12.9, "moments_in_r²SCAN_μB": {"free SiH": 1, "the slab that is left": 1.0}}, "trials_in_r²SCAN": [{"kick_eV": 9.158, "outcome": "the Si turned back, while still moving fast sideways", "after_fs": 164, "steps_calculated": 122, "highest_rise_of_the_group's_centre_Å": 3.9, "gained_by_changes_of_spin_state_eV": 0.02, "drift_of_the_total_energy_%_of_the_kick": -2.1}, {"kick_eV": 9.598, "outcome": "SiH leaves", "after_fs": 123, "steps_calculated": 87, "highest_rise_of_the_group's_centre_Å": 4.68, "kinetic_energy_along_the_normal_eV": 0.94, "binding_that_remains_eV": 0.04, "spare_eV": 0.9, "gained_by_changes_of_spin_state_eV": 0.23, "drift_of_the_total_energy_%_of_the_kick": 0.0}, {"kick_eV": 10.06, "outcome": "SiH leaves", "after_fs": 104, "steps_calculated": 80, "highest_rise_of_the_group's_centre_Å": 4.61, "drift_of_the_total_energy_%_of_the_kick": 0.3}], "tests_of_the_method": {"The frozen removal energy in r²SCAN on a Γ-centred 3×3 mesh": {"eV": 6.97, "difference_eV": 0.0, "difference_%": 0.0}}, "structure": {"about": "In Å, with atoms counted from 0.", "cell": [[10.872, 0.0, 0.0], [0.0, 10.872, 0.0], [0.0, 0.0, 25.0]], "symbols": ["Si", "Si", "Si", "Si", "Si", "Si", "Si", "Si", "Si", "Si", "Si", "Si", "Si", "Si", "Si", "Si", "Si", "Si", "Si", "Si", "Si", "Si", "Si", "Si", "Si", "Si", "Si", "Si", "Si", "Si", "Si", "Si", "Si", "Si", "Si", "Si", "Si", "Si", "Si", "Si", "Si", "Si", "Si", "Si", "Si", "Si", "Si", "Si", "Si", "Si", "Si", "Si", "Si", "Si", "Si", "Si", "H", "H", "H", "H", "H", "H", "H", "H", "H", "H", "H", "H", "H", "H", "H", "H", "O", "H", "O", "H", "H", "H", "H", "H", "O", "H", "O", "H"], "positions": [[5.436, 5.436, 2.928], [8.154, 8.154, 2.928], [5.436, 0.0, 2.928], [8.154, 2.718, 2.928], [0.0, 5.436, 2.928], [2.718, 8.154, 2.928], [0.0, 0.0, 2.928], [2.718, 2.718, 2.928], [9.513, 6.795, 4.287], [1.359, 9.513, 4.287], [9.513, 1.359, 4.287], [1.359, 4.077, 4.287], [4.077, 6.795, 4.287], [6.795, 9.513, 4.287], [4.077, 1.359, 4.287], [6.795, 4.077, 4.287], [8.175, 5.414, 5.643], [0.021, 8.132, 5.643], [8.131, 0.022, 5.643], [10.85, 2.74, 5.643], [2.696, 5.458, 5.643], [5.414, 8.176, 5.643], [2.739, 10.85, 5.643], [5.457, 2.697, 5.643], [1.36, 6.796, 7.08], [4.077, 9.513, 7.08], [1.357, 1.358, 6.922], [4.076, 4.077, 6.923], [6.793, 6.794, 6.922], [9.512, 9.512, 6.922], [6.795, 1.36, 7.08], [9.513, 4.077, 7.08], [0.004, 5.433, 8.478], [2.722, 8.152, 8.48], [0.008, 10.861, 8.244], [2.728, 2.705, 8.24], [5.444, 5.426, 8.244], [8.164, 8.141, 8.239], [5.44, 10.869, 8.478], [8.158, 2.716, 8.48], [4.148, 6.715, 9.726], [6.867, 9.43, 9.715], [4.014, 1.424, 9.732], [6.73, 4.144, 9.733], [9.449, 6.86, 9.732], [1.294, 9.579, 9.734], [9.584, 1.279, 9.725], [1.432, 3.995, 9.716], [3.212, 4.921, 10.944], [5.936, 7.643, 10.945], [2.218, 0.503, 10.943], [4.936, 3.22, 10.942], [7.655, 5.938, 10.943], [10.37, 8.656, 10.942], [8.646, 10.357, 10.943], [0.499, 2.209, 10.945], [4.63, 4.63, 2.006], [6.242, 6.242, 2.006], [7.348, 7.348, 2.006], [8.959, 8.959, 2.006], [4.632, 10.068, 2.0], [6.239, 0.804, 2.0], [7.35, 1.914, 2.0], [8.957, 3.522, 2.0], [0.804, 6.239, 2.0], [10.068, 4.632, 2.0], [3.522, 8.957, 2.0], [1.914, 7.35, 2.0], [0.806, 0.806, 2.006], [10.066, 10.066, 2.006], [1.912, 1.912, 2.006], [3.524, 3.524, 2.006], [2.675, 5.298, 12.476], [3.212, 5.922, 12.981], [5.418, 8.042, 12.477], [5.959, 8.68, 12.959], [2.583, 0.138, 12.344], [5.298, 2.855, 12.344], [8.021, 5.572, 12.343], [10.731, 8.29, 12.344], [8.107, 10.734, 12.474], [8.642, 0.486, 12.98], [10.852, 2.609, 12.477], [0.522, 3.246, 12.96]], "held_atoms": [0, 1, 2, 3, 4, 5, 6, 7, 8, 9, 10, 11, 12, 13, 14, 15, 56, 57, 58, 59, 60, 61, 62, 63, 64, 65, 66, 67, 68, 69, 70, 71], "kicked_atoms": [50, 76], "direction_of_the_kick": [0, 0, 1], "moves_of_over_0.2_Å_by_the_end_of_the_trial_at_9.598_eV": {"Si 32": [0.07, -0.11, 0.18], "Si 34": [0.12, 0.09, 0.19], "Si 35": [-0.09, -0.12, 0.18], "Si 39": [0.1, -0.06, 0.18], "Si 42": [-0.21, -0.36, 0.12], "Si 45": [0.37, 0.22, 0.13], "Si 46": [0.13, 0.04, 0.26], "Si 47": [-0.03, -0.14, 0.26], "Si 50": [-0.54, 0.56, 4.78], "Si 51": [-0.14, -0.24, 0.06], "Si 53": [0.24, 0.14, 0.05], "Si 55": [-0.41, 0.42, 0.53], "H 76": [-1.4, 1.36, 1.98], "H 77": [-0.1, -0.18, 0.07], "H 79": [0.17, 0.11, 0.06], "H 81": [-0.32, 0.09, 0.02], "O 82": [-0.91, 0.86, 0.02], "H 83": [-1.13, 1.0, 0.01]}}, "run_times": ["r²SCAN relaxation in VASP (84 atoms): 361 s on 32 vCPUs (AMD EPYC).", "single point in VASP (r²SCAN), 6 runs (82 to 84 atoms): 71 to 613 s each on 32 vCPUs (AMD EPYC, Intel Xeon).", "single points of a free atom or molecule in VASP, in several spin states (r²SCAN), 3 runs (2 atoms): 34 to 37 s each on 16 vCPUs (AMD EPYC, Intel Xeon).", "a leg of a r²SCAN trajectory in VASP, 14 runs (84 atoms): 1,309 to 5,398 s each on 32 vCPUs (AMD EPYC, Intel Xeon).", "single points in VASP (r²SCAN, r²SCAN+rVV10, PBEsol, RPBE), 2 runs (82 to 84 atoms): 154 to 849 s each on 32 vCPUs (AMD EPYC, Intel Xeon).", "single points of a free atom or molecule in VASP, in several spin states (r²SCAN, r²SCAN+rVV10, PBEsol, RPBE) (2 atoms): 63 s on 16 vCPUs (Intel Xeon).", "r²SCAN single point in VASP, with Bader's charges by critic2 (84 atoms): 94 s on 32 vCPUs (AMD EPYC).", "single points in VASP (r²SCAN, HSE06), 2 runs (82 to 84 atoms): 772 to 1,639 s each on 32 vCPUs (AMD EPYC).", "single points of a free atom or molecule in VASP, in several spin states (r²SCAN, HSE06) (2 atoms): 40 s on 16 vCPUs (AMD EPYC)."]}